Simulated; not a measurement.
{"formula": "Fe3Ir2Pt", "space_group": "P4/mmm", "property": "Bader charges", "method": {"name": "r²SCAN, with Bader's analysis of the density", "program": "our DFT code", "known_error": "In our tests on over 100 crystals, our DFT code's and VASP's mean charges of an element differed by 0.01 e in the median, and by about 0.3 e at most, in perchlorates, where our DFT code's match a calculation with all the electrons."}, "notes": ["A Bader charge is not an oxidation state: in a salt it's usually smaller, and in an alloy it also counts how the atoms share the space.", "Our own script averages the atoms' charges, and gives any maximum of the density on a bond between two like atoms of a non-metal or metalloid to those atoms.", "Electrons between the atoms, as in an electride, count as an atom's unless the density has a maximum there.", "The values leave out spin–orbit coupling.", "The remaining notes are on the crystal's structure and ground state.", "r²SCAN can give a metal moments that are too large, or that the real one lacks, and can choose the wrong order."], "structure": {"cell": {"a": 2.792, "c": 10.407}, "sites": [["Fe", "1a", 0, 0, 0], ["Fe", "2g", 0, 0, 0.3254], ["Ir", "2h", 0.5, 0.5, 0.1652], ["Pt", "1d", 0.5, 0.5, 0.5]], "relaxed_in": "r²SCAN", "starting_structure": "a calculated one from the Alexandria database"}, "values": {"mean_charges_e": {"Fe": 0.8, "Ir": -0.8, "Pt": -0.79}, "mean_basin_volumes_Å3": {"Fe": 9.6, "Ir": 17.2, "Pt": 18.0}}, "ground_state": {"method": "r²SCAN", "program": "our DFT code", "energy_above_hull_meV_per_atom": 0, "magnetic_order": "antiferromagnetic"}, "run_times": {"this_property": ["Our DFT code, r²SCAN single point with Bader charges (12 atoms, 675 k-points, spin-polarised): 22 s on 16 vCPUs (AMD EPYC)."]}}